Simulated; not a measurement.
{"formula": "CeAmZr2O7", "space_group": "Imma", "property": "electric field gradients and quadrupole couplings", "method": {"name": "r²SCAN+U (U = 1 eV on Ce)", "program": "dft", "known_error": "In our tests on 74 crystals, none a known magnet or with a U, 83 quadrupole couplings lay typically 10% from the measured ones, but small ones can be far off, and in four salts with nearly degenerate d orbitals Fe's Mössbauer splittings were mostly 1.6 to 3 times too large."}, "notes": ["The gradients are for atoms at rest. Vzz is the tensor's principal value of largest size. A coupling is the size of eQVzz/h, for the isotope's tabulated quadrupole moment Q (Stone, IAEA, INDC(NDS)-0833, 2021). A site's number counts its element's sites in the structure's order.", "Spin–orbit coupling is left out, which can move the gradients at and beside Ce and Am. In our tests it moved some heavy elements' by next to nothing, and Bi's in Bi₂Se₃ by over half.", "The gradients are those of the magnetic state, whose order, uneven filling of the orbitals or slight distortion can give a site a gradient or an asymmetry that the structure's symmetry forbids. Where it makes a site's atoms differ, the largest is given. An NQR line leaves out the hyperfine field of that order, which would split it.", "The remaining notes are on the crystal's structure and ground state.", "One compound that might be among its lowest competing phases, Ce₅Am₁₁O₂₄ (structure by analogy, space group P1, with 40 atoms in its primitive cell), went uncalculated, so the energy above the hull may be too low.", "Nearly all the compounds of Am from which the hull is built are copies of like elements' compounds, so a missing competing phase is likelier than usual.", "A partly filled 5f shell has several states in r²SCAN, and a calculation can end in one that is up to 0.1 eV per atom above the lowest, with another gap and another ranking of the magnetic orders. In our tests against measurement, r²SCAN bound trivalent americium too weakly, by about 0.8 eV for each Am atom, and tetravalent by 0.4. So it can make americium divalent where it really isn't.", "The ground state's moments on americium are the spins alone, without the orbital moments that spin–orbit coupling brings. In trivalent americium, the usual kind, the orbital moment cancels the spin, so americium may really have no moment.", "r²SCAN puts the filled 5f levels of americium too high and the empty ones too low, so the real gap may be much wider than r²SCAN's, as it was by 1.5 to 2 eV in our tests of three dioxides.", "The ground state's two gaps alone don't show whether spin–orbit coupling has inverted the bands.", "r²SCAN+U can choose the wrong magnetic order, or give one to a crystal that really has none."], "caution": "Some of these results are doubtful; see the notes after them.", "values": {"sites": {"Ce": {"Vzz_1e21_V_per_m2": null}, "Am": {"Vzz_1e21_V_per_m2": null}, "Zr1": {"Vzz_1e21_V_per_m2": 13.5, "asymmetry": 0.01, "isotope": "91Zr", "quadrupole_coupling_size_MHz": 57.4, "highest_NQR_line_MHz": 17.2}, "Zr2": {"Vzz_1e21_V_per_m2": 13.1, "asymmetry": 0.04, "isotope": "91Zr", "quadrupole_coupling_size_MHz": 55.6, "highest_NQR_line_MHz": 16.7}, "O1": {"Vzz_1e21_V_per_m2": -0.99, "asymmetry": 0.97, "Vzz_axis": "along b", "isotope": "17O", "quadrupole_coupling_size_MHz": 0.613, "highest_NQR_line_MHz": 0.163}, "O2": {"Vzz_1e21_V_per_m2": 2.67, "asymmetry": 0.98, "isotope": "17O", "quadrupole_coupling_size_MHz": 1.65, "highest_NQR_line_MHz": 0.439}, "O3": {"Vzz_1e21_V_per_m2": 2.23, "asymmetry": 0.94, "Vzz_axis": "along c", "isotope": "17O", "quadrupole_coupling_size_MHz": 1.38, "highest_NQR_line_MHz": 0.369}, "O4": {"Vzz_1e21_V_per_m2": 2.5, "asymmetry": 0.91, "Vzz_axis": "at 65° to its shortest bond (to Zr)", "isotope": "17O", "quadrupole_coupling_size_MHz": 1.55, "highest_NQR_line_MHz": 0.415}}}, "structure": {"cell": {"a": 7.58, "b": 7.563, "c": 10.703}, "sites": [["Ce", "4a", 0, 0, 0], ["Am", "4c", 0.25, 0.25, 0.25], ["Zr", "4b", 0, 0, 0.5], ["Zr", "4d", 0.25, 0.25, 0.75], ["O", "4e", 0, 0.25, 0.1273], ["O", "4e", 0, 0.25, 0.4147], ["O", "4e", 0, 0.25, 0.8339], ["O", "16j", 0.2089, 0.0406, 0.6252]], "relaxed_in": "r²SCAN+U (U = 1 eV on Ce)", "starting_structure": "a guess, made by putting other elements into another crystal's structure, with its cell estimated from like compounds, by learned potentials and a fit to DFT's volumes"}, "ground_state": {"method": "r²SCAN+U", "program": "dft", "energy_above_hull_meV_per_atom": 0, "magnetic_order": "ferromagnetic"}, "notes_on_the_results": {"notes": ["In 10²¹ V/m², Vzz comes out as −14.8 (asymmetry 0.00) at Ce and −38.8 (asymmetry 0.07) at Am. That isn't given as a value, since the f shell may be partly filled, and this calculation can't be relied on for which of its orbitals are filled.", "By Löwdin's projections, O2's p orbital along the axis of Vzz holds 1.64 electrons, and the two across it 1.67 each on average; O3's p orbital along the axis of Vzz holds 1.65 electrons, and the two across it 1.68 each on average; O4's p orbital along the axis of Vzz holds 1.64 electrons, and the two across it 1.67 each on average. These counts move charge from anions to cations, so they compare only between sites with like neighbours, and to about 0.03 electron. In our tests an imbalance of under 0.2 electron followed the gradient poorly.", "Where the asymmetry is near 1, Vzz's sign and axis say little.", "The remaining notes are on the crystal's structure and ground state.", "The electrons with a U may settle in several states, and this is the lowest that a search found in this cell."]}, "run_times": {"this_property": ["r²SCAN+U single point with electric field gradients (22 atoms, 128 k-points, spin-polarised): 2.4 min on 16 vCPUs (Intel Xeon).", "r²SCAN+U single point (22 atoms, 128 k-points, spin-polarised): 2.1 min on 16 vCPUs (Intel Xeon).", "Together these used 72 vCPU-minutes."]}}